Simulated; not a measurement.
{"formula": "Cs2ZnTeS", "space_group": "P2_1/m", "property": "relaxed structure and formation energy", "method": {"name": "r²SCAN+rVV10", "program": "dft"}, "notes": ["A learned potential took the relaxation's first steps, and DFT finished it. No distortion of lower symmetry was looked for, except any that an order of spins or orbitals brings, so the crystal may be unstable against one.", "The values with spin–orbit coupling rest on a further run, with no atom moved. All the others leave it out.", "The hull is built from a list of measured and predicted phases of these elements, in the same method. Most of those were relaxed by a learned potential and then loosely by DFT, which in a few left the potential's cell as it was.", "A label such as Cs1 counts that element's sites, in the structure's order.", "The formation energy is relative to bcc Cs, hcp Zn, trigonal Te and orthorhombic S₈.", "Our list of phases has no other structure of this formula, so none was compared.", "The gap in r²SCAN+rVV10 is typically 20 to 30% too narrow, by our tests."], "values": {"formation_energy_eV_per_atom": -1.107, "energy_above_hull_meV_per_atom": 78, "cohesive_energy_eV_per_atom": 2.87, "band_gap_eV": 2.02, "gap_is_direct": false, "least_direct_gap_eV": 2.04, "density_g_per_cm3": 4.13, "volume_Å3_per_atom": 39.46, "magnetic_order": "none", "formation_energy_with_spin_orbit_eV_per_atom": -1.105, "band_gap_with_spin_orbit_eV": 2.01, "least_direct_gap_with_spin_orbit_eV": 2.01, "dimensions_of_bonding": 3, "is_polar": false, "nearest_neighbours_Å": {"Zn–S": 2.18, "Zn–Te": 2.65, "Cs–S": 3.35}, "neighbours": {"Cs1": "2 S at 3.37 Å (83° apart), 3 Te (2 at 3.97 and 1 at 4.02 Å) and 2 Zn at 3.97 Å [1 more Te at 4.39 Å]", "Cs2": "3 S (1 at 3.35 and 2 at 3.40 Å), 3 Zn (1 at 3.97 and 2 at 4.03 Å) and 2 Te at 4.07 Å [1 more Te at 4.38 Å]", "Zn": "1 S at 2.18 Å and 2 Te at 2.65 Å [ZnSTe₂ trigonal plane]", "Te": "2 Zn at 2.65 Å (114° apart) and 5 Cs (2 at 3.97, 1 at 4.02 and 2 at 4.07 Å)", "S": "1 Zn at 2.18 Å and 5 Cs (1 at 3.35, 2 at 3.37 and 2 at 3.40 Å)"}, "lowest_mixture_of_other_formulas": [{"formula": "Cs2ZnS2", "space_group": "Ibam", "share_of_atoms": 0.5, "formation_energy_eV_per_atom": -1.29, "structure_is_by_analogy": true}, {"formula": "Cs2ZnTe2", "space_group": "Ibam", "share_of_atoms": 0.5, "formation_energy_eV_per_atom": -1.08, "structure_is_by_analogy": true}], "energy_above_that_mixture_meV_per_atom": 78}, "structure": {"cell": {"a": 8.183, "b": 4.447, "c": 11.404, "beta": 108.07}, "sites": [["Cs", "2e", 0.1753, 0.25, 0.3946], ["Cs", "2e", 0.229, 0.25, 0.9606], ["Zn", "2e", 0.5249, 0.25, 0.7426], ["Te", "2e", 0.6593, 0.25, 0.3036], ["S", "2e", 0.8038, 0.25, 0.8221]], "relaxed_in": "r²SCAN+rVV10", "before_relaxation": {"source": "a calculated one from the Alexandria database", "space_group": "P2_1/m", "cell": {"a": 8.497, "b": 4.524, "c": 11.663, "beta": 109.41}, "sites": [["Cs", "2e", 0.1835, 0.25, 0.3921], ["Cs", "2e", 0.2171, 0.25, 0.9618], ["Zn", "2e", 0.5172, 0.25, 0.7461], ["Te", "2e", 0.6658, 0.25, 0.2983], ["S", "2e", 0.7928, 0.25, 0.819]]}}, "notes_on_the_results": {"notes": ["Through its 2 Te and 1 S, Zn shares corners with 2 Zn (Zn–Te–Zn 114°). That count leaves out Cs.", "No moments survive from a start with parallel spins.", "The band gap is indirect, from the zone-boundary point k = (0.5, 0, 0) to Γ. The least direct gap lies at Γ. Here k is in the reciprocal axes of the conventional cell."], "on_the_method": {"known_error": "On compounds with a large volume per atom in our tests, it missed measured formation enthalpies by 0.06 eV per atom and volumes by 1.7% on average. Its competing phases and elements may have used any of our builds. Put on one zero, their energies agreed within 0.13 meV per atom in nine of ten, but about one magnetic run in fifty ended in another state."}}, "run_times": {"relaxation_and_ground_state": ["The learned potential PET-MAD, first guess at the structure, which DFT may not use (10 atoms): 12 s on 4 vCPUs (AMD EPYC).", "r²SCAN+rVV10 single point, 2 runs (10 atoms): 12 s (18 k-points) and 28 s (30 k-points, spin-polarised) on 4 vCPUs (Intel Xeon).", "r²SCAN+rVV10 relaxation, 2 runs (10 atoms): 16 s (120 k-points, 2 steps) and 17 s (30 k-points, 7 steps) on 16 vCPUs (Intel Xeon).", "r²SCAN+rVV10 single point with band energies (10 atoms, 30 k-points, bands at 71 k-points): 10 s on 16 vCPUs (Intel Xeon).", "r²SCAN+rVV10 single point with band energies (10 atoms, 30 k-points, bands at 20 k-points): 16 s on 4 vCPUs (Intel Xeon).", "r²SCAN+rVV10+SOC single point with band energies (10 atoms, 18 k-points, bands at 11 k-points): 9 s on 16 vCPUs (Intel Xeon).", "Together these used 18 vCPU-minutes."]}}